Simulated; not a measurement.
{"formula": "Rb2KBiF6", "space_group": "Fm-3m", "property": "band gap under pressure", "method": {"name": "r²SCAN, from cells of slightly less and more volume with the shape and atoms relaxed, at 0 K", "program": "dft", "known_error": "In our tests of r²SCAN on nine mostly stiff crystals without moments, the gap's dE/d ln V was on average 1.0 eV from the measured one and its dE/dP 7 meV per GPa, though a soft crystal's error per GPa can be many times that."}, "notes": ["The slopes leave out spin–orbit coupling, which can change them.", "The remaining notes are on the crystal's structure and ground state.", "A real form can lie above another if it is made at high pressure or temperature. DFT can also misrank two forms, as r²SCAN puts rutile above anatase, and hcp Co above bcc.", "Without spin–orbit coupling, the gap in r²SCAN of a compound of Pb, Bi or Po can be far wider than the real one, as it is in PbTe and Bi₂Te₃.", "With spin–orbit coupling a gap in r²SCAN is usually too narrow, so it needn't be nearer the real one than the gap without."], "caution": "Some of these results are doubtful; see the notes after them.", "structure": {"cell": {"a": 9.486}, "sites": [["Rb", "8c", 0.25, 0.25, 0.25], ["K", "4a", 0, 0, 0], ["Bi", "4b", 0.5, 0.5, 0.5], ["F", "24e", 0.2633, 0, 0]], "relaxed_in": "r²SCAN", "starting_structure": "a measured one from the Crystallography Open Database"}, "values": {"gap_slope_with_pressure_meV_per_GPa": 9.0, "gap_slope_with_log_volume_eV": -0.3, "least_direct_gap_slope_with_log_volume_eV": -0.47, "hydrostatic_bulk_modulus_GPa": 33.2}, "ground_state": {"method": "r²SCAN", "program": "dft", "energy_above_hull_meV_per_atom": 50, "band_gap_eV": 5.28, "band_gap_with_spin_orbit_eV": 4.53, "magnetic_order": "none"}, "notes_on_the_results": {"notes": ["With 2% less and more volume (steps of 0.02 in ln V), and the shape and atoms relaxed, the pressure changes by +0.70 and −0.63 GPa, which is a bulk modulus of 33.2 GPa.", "The r²SCAN gap changes by +4 meV when squeezed and by −8 meV when stretched, so dE/d ln V is −0.30 eV and dE/dP is 9.0 meV per GPa. The two sides differ, so that slope is rough.", "The least direct gap changes by +8 meV when squeezed and by −11 meV when stretched, so its dE/d ln V is −0.47 eV and its dE/dP is 14.2 meV per GPa.", "A small strain leads to a lower energy, so the structure may be unstable, and these results are for it with its symmetry kept.", "A slope of under 1 eV in the volume is within the method's error, so even its sign is unsure.", "The remaining notes are on the crystal's structure and ground state.", "Another structure of this formula, one from Alexandria in space group P2_1/c, lies 43 meV per atom below the crystal."]}, "run_times": {"this_property": ["r²SCAN relaxation in a fixed cell, 3 runs (10 atoms, 6×6×6 k-mesh): from 15 s (2 steps) to 18 s (3 steps) on 4 vCPUs (AMD EPYC), summing to 49 s.", "r²SCAN single point with band energies, 3 runs (10 atoms, 4×4×4 k-mesh, bands at 24 k-points): 9 to 10 s each on 4 vCPUs (AMD EPYC), summing to 29 s.", "Together these used 5.2 vCPU-minutes."]}}